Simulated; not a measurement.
{"formula": "Hf2ZnN", "space_group": "P6_3/mmc", "property": "plasma frequency and Fermi velocity", "method": {"name": "r²SCAN", "program": "The DFT code and BoltzTraP2 26.3.1", "known_error": "In our tests on 28 metals, its plasma frequencies missed the measured ones by 13% in the median and were mostly too high, most of all in the magnets Fe and FeSn, at 1.7 and 2.6 times the measured."}, "notes": ["BoltzTraP2 interpolated the bands from 320 irreducible k-points. The sums over the Fermi surface are at 300 K, without spin–orbit coupling. The plasma frequency is Drude's, unscreened. All electrons are taken to have one mean free path λ, which isn't calculated. Correlations that make electrons heavier are left out."], "caution": "The crystal's structure or ground state is in some doubt; see the notes after the results.", "structure": {"cell": {"a": 3.222, "c": 13.821}, "sites": [["Hf", "4f", "1/3", "2/3", 0.5894], ["Zn", "2c", "1/3", "2/3", 0.25], ["N", "2a", 0, 0, 0]], "relaxed_in": "r²SCAN", "starting_structure": "a calculated one from the Open Quantum Materials Database"}, "values": {"plasma_frequency_eV": 3.9, "rms_fermi_velocity_1e5_m_per_s": 4.98, "resistivity_times_mean_free_path_1e-16_ohm_m2": 17.4, "lowest_plasma_frequency_eV": 2.69, "highest_plasma_frequency_eV": 4.38, "resistivity_times_mean_free_path_along_best_axis_1e-16_ohm_m2": 14.1, "resistivity_times_mean_free_path_along_worst_axis_1e-16_ohm_m2": 33.3}, "ground_state": {"method": "r²SCAN", "program": "dft", "energy_above_hull_meV_per_atom": 96, "magnetic_order": "none"}, "notes_on_the_results": {"notes": ["The plasma frequency is 4.38 eV in the ab plane and 2.69 along c, with a root mean square of 3.90. On their own k-mesh, these sums have 0.36 states per eV and atom at the Fermi level.", "The resistivity times λ is 14.1 × 10⁻¹⁶ Ω m² in the ab plane and 33.3 along c, with a harmonic mean of 17.4.", "The remaining notes are on the crystal's structure and ground state.", "Another structure of this formula, one built by analogy with a form of Ti₂ZnN, in space group Cmcm, lies 55 meV per atom below the crystal."]}, "run_times": {"this_property": ["r²SCAN single point with band energies, 2 runs (8 atoms, 432 k-points): 17 s (bands at 72 k-points) and 21 s (bands at 132 k-points) on 4 vCPUs (AMD EPYC).", "r²SCAN single point with band energies, 3 runs (8 atoms, 432 k-points, bands at 320 k-points): 9 to 15 s each on 16 vCPUs (AMD EPYC), summing to 38 s.", "BoltzTraP2, band interpolation and Boltzmann transport, 3 runs (8 atoms, 5 bands): from 5 s (72 irreducible k-points) to 8 s (320 irreducible k-points) on 4 vCPUs (Intel Xeon), summing to 18 s.", "Together these used 14 vCPU-minutes."]}}